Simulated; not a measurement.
{"formula": "CaLaYAg", "space_group": "P4mm", "property": "orbital make-up of the electronic states", "method": {"name": "r²SCAN, with Löwdin's projections of the states", "program": "our DFT code", "known_error": "In our tests on 61 crystals, our DFT code and VASP agreed within 0.05 eV on a centre and 1 point on a share nine times in ten, but another choice of orbitals often changes a share by 10 to 60% of itself, and typically moves a centre by 0.1 eV, or by 0.3 for an early metal's d and 0.7 for a metal's p."}, "notes": ["Our DFT code projects the states on free atoms' orbitals, made orthogonal by Löwdin's method, and our own script averages over energy, so counts and shares are approximate.", "A shell's centre is the mean energy of the middle 80% of its filled states, over all its element's atoms, and its marks are the means around their 10% and 90% points. Its count includes its share of the bonds, so a formally empty shell has one too.", "Energies are from the Fermi level, and states are counted down to −12 eV, or −17 for La 5d and Y 4d. A shell may have gaps between its marks, so its centre is a mean and needn't be a level. Weight in a distant band can pull a mark far out, and the centre too.", "Densities of states are of both spins, and are converged to about 5%, except beside narrow peaks and in dips. Those at the Fermi level are averaged over about 0.1 eV, so beside a steep edge they take in its tail.", "The rest of the states lies in shells that aren't named, such as most elements' outer s, or in no orbital, as between the atoms. Most metals' empty p shells aren't projected on, so their neighbours' counts and shares take in part of that weight.", "The empty d shell of Ca is projected on for the shares, and not for the counts.", "The d shells of Ca, La and Y are wide enough to take in part of the neighbours' states, so their weight in the filled states and at the Fermi level can be too high.", "The f shell of La is empty in the free atom, so its count is mixed in from other states, and its weight in the filled states and at the Fermi level depends much on the projection.", "The remaining notes are on the crystal's structure and ground state.", "r²SCAN can give a metal moments that are too large, or that the real one lacks, and can choose the wrong order."], "caution": "The crystal's structure or ground state is in some doubt; see the notes after the results.", "structure": {"cell": {"a": 3.683, "c": 9.277}, "sites": [["Ca", "1a", 0, 0, 0], ["La", "1b", 0.5, 0.5, 0.3314], ["Y", "1a", 0, 0, 0.6129], ["Ag", "1b", 0.5, 0.5, 0.7913]], "relaxed_in": "r²SCAN", "starting_structure": "a calculated one from the Alexandria database"}, "values": {"filled_shells": {"La 5d": {"electrons_per_atom": 2.5, "centre_eV": -0.86, "lower_mark_eV": -1.7, "upper_mark_eV": -0.2}, "La 4f": {"electrons_per_atom": 0.1, "centre_eV": -0.61, "lower_mark_eV": -1.4, "upper_mark_eV": -0.1}, "Y 4d": {"electrons_per_atom": 2.1, "centre_eV": -1.23, "lower_mark_eV": -4.1, "upper_mark_eV": -0.2}, "Ag 4d": {"electrons_per_atom": 9.8, "centre_eV": -5.12, "lower_mark_eV": -5.4, "upper_mark_eV": -4.9}}, "states_at_the_fermi_level_per_eV_per_atom": 0.86, "mean_states_per_eV_per_atom_in_ranges_from_the_fermi_level": {"−1.5 to 0 eV": 0.9, "−0.3 to 0 eV": 0.86, "0 to 0.3 eV": 1.01, "0 to 1.5 eV": 1.19}, "shares_at_the_fermi_level_percent": {"La 5d": 36, "Y 4d": 25, "Ca 3d": 15, "La 4f": 3, "Ag 4d": 2, "the rest": 19}, "states_at_the_fermi_level_per_eV_per_atom_of_its_element": {"Ca 3d": 0.52, "La 5d": 1.25, "La 4f": 0.09, "Y 4d": 0.87, "Ag 4d": 0.053}}, "ground_state": {"method": "r²SCAN", "program": "our DFT code", "energy_above_hull_meV_per_atom": 42, "magnetic_order": "ferrimagnetic", "kind_of_order_is_decided_in_this_method": false}, "notes_on_the_results": {"notes": ["Within 1.5 eV of the Fermi level the density of states, per eV and atom and averaged over about 0.1 eV, is highest (1.88) at +1.35 eV. Within 1.5 eV of the Fermi level it is lowest (0.66) at the lower end of that range.", "The remaining notes are on the crystal's structure and ground state.", "The magnetic order is undecided, since a rougher run with opposed spins, which are slight within the atomic spheres, ended near or below parallel spins and wasn't followed up.", "In its magnetic order, a distortion shifts atoms by up to 0.03 Å, which is averaged out in the structure that is given."]}, "run_times": {"this_property": ["Our DFT code, r²SCAN single point with density of states, 4 runs (16 atoms, 11×11×11 k-mesh for the density of states, spin-polarised): from 17 min (6×6×6 k-mesh) to 27 min (9×9×9 k-mesh) on 32 vCPUs, summing to 88 min.", "Of these, the runs added for the analysis of the shells (methods run: r²SCAN) used 24 vCPU-hours.", "Of these, the runs added for the analysis of the Fermi level (methods run: r²SCAN) used 23 vCPU-hours.", "A calculation may also rest on runs that weren't added for it."]}}